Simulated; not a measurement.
{"formula": "Tl3Ce3TiS8", "space_group": "R-3m", "property": "magnetic ground state among collinear orders", "method": {"name": "r²SCAN+rVV10", "program": "dft", "known_error": "On compounds of Ce, Yb and the actinides in our tests, it told rightly whether a magnet has a net moment or is an antiferromagnet in 29 of 41, and gave moments to 30 of 43 that have no magnetic order. Its competing phases and elements may have used any of our builds. Put on one zero, their energies agreed within 0.13 meV per atom in nine of ten, but about one magnetic run in fifty ended in another state."}, "notes": ["The moments are spins alone, and a site's is that within a sphere whose radius is about 0.4 of its atom's shortest bond.", "The values with spin–orbit coupling rest on a further run, with no atom moved and the spins started along c. All the others leave it out. A small change in Ce's spin doesn't show that the coupling matters little.", "The polarisation is averaged over about 0.1 eV.", "r²SCAN leaves the 4f electron of trivalent Ce at the Fermi level, which can make an insulator a metal. A partly filled 4f shell has several states in r²SCAN, and a calculation can end in one that is up to 0.1 eV per atom above the lowest.", "r²SCAN+rVV10 can give a metal moments that are too large, or that the real one lacks, and can choose the wrong order.", "The moment on Ce is the spin alone, without the orbital moment, which opposes the spin and is usually larger."], "caution": "Some of these results are doubtful; see the notes after them.", "values": {"magnetic_order": "ferrimagnetic", "kind_of_order_is_decided_in_this_method": false, "net_moment_μB_per_formula_unit": 1.06, "magnetisation_T": 0.03, "site_moments_μB": {"Ce": [0.95, -0.95], "Ti": 0.09}, "spin_polarisation_at_fermi_level_percent": 38, "with_spin_orbit": {"sizes_of_spin_moments_μB": {"Ce": 0.93}, "net_spin_moment_μB_per_formula_unit": 1.07}, "without_it_on_the_same_k_points": {"sizes_of_spin_moments_μB": {"Ce": 0.95}, "net_spin_moment_μB_per_formula_unit": 1.06}, "list_of_orders": [{"order": "the ground state's order (spins opposed in 2/3 of the Ce–Ce pairs at 4.03 Å, 2/3 at 6.98 Å and 2/3 at 7.79 Å)", "energy_meV_per_magnetic_atom": -46}, {"order": "spins opposed in 2/3 of the Ce–Ce pairs at 4.03 Å, 1/3 at 6.98 Å and 1/3 at 7.79 Å", "energy_meV_per_magnetic_atom": -7.6}, {"order": "parallel spins", "energy_meV_per_magnetic_atom": 0}, {"order": "spins opposed in none of the Ce–Ce pairs at 4.03 Å, none at 6.98 Å and all at 7.79 Å", "energy_meV_per_magnetic_atom": 59}]}, "structure": {"cell": {"a": 8.069, "c": 22.301}, "sites": [["Tl", "9d", 0.5, 0, 0.5], ["Ce", "9e", 0.5, 0, 0], ["Ti", "3a", 0, 0, 0], ["S", "6c", 0, 0, 0.2632], ["S", "18h", 0.1477, 0.8523, 0.0634]], "relaxed_in": "r²SCAN+rVV10", "starting_structure": "a calculated one from the Alexandria database"}, "ground_state": {"method": "r²SCAN+rVV10", "program": "dft", "energy_above_hull_meV_per_atom": 69}, "notes_on_the_results": {"notes": ["By their coarse meshes of k-points, the list's energies can be several meV off.", "The magnetic order is undecided, since the states that were compared may fill their orbitals differently. The values are for the one that ends lowest. Spins are opposed in 2/3 of the Ce–Ce pairs at 4.03 Å.", "This is the lowest state found from ten collinear starts. The list's distances and energies, per Ce, are from rougher runs with fewer k-points, on the structure relaxed from parallel spins. With the two compared states relaxed and with the full k-points, this state lies 47 meV per Ce below parallel spins. The list leaves out further states, from +59 up.", "In our runs on such 4f spins, the parallel order and the best opposed one mostly lie within a few meV, so a difference this large probably comes from another filling of the 4f orbitals. So the order is in doubt.", "The minority spin has a gap of 0.10 eV, with the Fermi level within 0.05 eV of its upper edge."]}}